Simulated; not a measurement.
{"formula": "Sr3Ac2N4", "space_group": "C2/m", "property": "relaxed structure and formation energy", "method": {"name": "r²SCAN", "program": "our DFT code", "known_error": "On compounds other than oxides and halides in our tests, it missed measured formation enthalpies by 0.06 eV per atom and volumes by 1.6% on average."}, "notes": ["A learned potential took the relaxation's first steps, and DFT finished it. No distortion of lower symmetry was looked for, except any that an order of spins or orbitals brings, so the crystal may be unstable against one.", "The hull is built from a list of measured and predicted phases of these elements, in the same method. Most of those were relaxed by a learned potential and then loosely by DFT, which in a few left the potential's cell as it was.", "The states at the Fermi level are averaged over about 0.1 eV.", "A label such as Sr1 counts that element's sites, in the structure's order.", "The formation energy is relative to fcc Sr (ferromagnetic in r²SCAN, unlike the real metal; the moments lower that metal by about 8 meV per Sr atom), fcc Ac and N₂ molecules.", "Our list of phases has no other structure of this formula, so none was compared.", "Actinium has no stable isotope, so this crystal is radioactive."], "caution": "Some of these results are doubtful; see the notes after them.", "structure": {"cell": {"a": 12.695, "b": 3.802, "c": 9.525, "beta": 119.05}, "sites": [["Sr", "2a", 0, 0, 0], ["Sr", "4i", 0.2147, 0, 0.8302], ["Ac", "4i", 0.3993, 0, 0.6239], ["N", "4i", 0.1931, 0, 0.316], ["N", "4i", 0.4051, 0, 0.1181]], "relaxed_in": "r²SCAN", "before_relaxation": {"source": "a calculated one from the Alexandria database", "space_group": "C2/m", "cell": {"a": 12.782, "b": 3.826, "c": 9.58, "beta": 119.42}, "sites": [["Sr", "2a", 0, 0, 0], ["Sr", "4i", 0.213, 0, 0.8284], ["Ac", "4i", 0.3987, 0, 0.6234], ["N", "4i", 0.1935, 0, 0.3183], ["N", "4i", 0.4048, 0, 0.1168]]}}, "values": {"formation_energy_eV_per_atom": -0.903, "energy_above_hull_meV_per_atom": 49, "cohesive_energy_eV_per_atom": 4.41, "band_gap_eV": 0.0, "states_at_fermi_level_per_eV_per_atom": 0.18, "unenhanced_sommerfeld_coefficient_mJ_per_K2_per_mol_of_atoms": 0.43, "density_g_per_cm3": 6.39, "volume_Å3_per_atom": 22.33, "magnetic_order": "none", "formation_energy_with_spin_orbit_eV_per_atom": -0.914, "band_gap_with_spin_orbit_eV": 0.0, "states_at_fermi_level_with_spin_orbit_per_eV_per_atom": null, "dimensions_of_bonding": 3, "is_polar": false, "nearest_neighbours_Å": {"Ac–N": 2.44, "Sr–N": 2.63}, "neighbours": {"Sr1": "6 N (4 at 2.77 and 2 at 2.81 Å) [SrN₆ octahedron, angles 84 to 96°]", "Sr2": "5 N (3 at 2.63 and 2 at 2.92 Å) [SrN₅ square pyramid]", "Ac": "4 N (2 at 2.44, 1 at 2.51 and 1 at 2.83 Å), 3 Sr (2 at 3.69 and 1 at 3.72 Å) and 4 Ac (2 at 3.80 and 2 at 3.86 Å)", "N1": "3 Ac (2 at 2.44 and 1 at 2.83 Å, the nearest two 102° apart) and 3 Sr (1 at 2.81 and 2 at 2.92 Å)", "N2": "1 Ac at 2.51 Å and 5 Sr (3 at 2.63 and 2 at 2.77 Å)"}, "shortest_distances_of_other_pairs_Å": {"Sr–Sr": 3.47}, "lowest_mixture_of_other_formulas": [{"formula": "AcN", "space_group": "P6_3mc", "share_of_atoms": 0.444, "formation_energy_eV_per_atom": -1.291, "structure_is_from": "the Materials Project"}, {"formula": "Sr2N", "space_group": "R-3m", "share_of_atoms": 0.333, "formation_energy_eV_per_atom": -0.683, "structure_is_from": "the Materials Project"}, {"formula": "SrN", "space_group": "C2/m", "share_of_atoms": 0.222, "formation_energy_eV_per_atom": -0.679, "structure_is_from": "the Materials Project"}], "energy_above_that_mixture_meV_per_atom": 49}, "notes_on_the_results": {"notes": ["The values with spin–orbit coupling rest on a further run, with no atom moved. All the others leave it out. In our tests on six compounds, our DFT code and VASP differed by 0.01 eV per atom on average in the coupling's effect on the formation energy. The states vary steeply with energy near the Fermi level, so their average can be far from the density at that level itself.", "Through its 6 N, Sr1 shares edges with 8 Sr and 4 Ac, and corners with 4 Sr (Sr–N–Sr 169°) and 2 Ac. Through its 5 N, Sr2 shares edges with 7 Sr and 1 Ac, and corners with 2 Sr (Sr–N–Sr 169°) and 7 Ac. Through its 4 N, Ac shares edges with 3 Sr and 2 Ac, and corners with 8 Sr and 2 Ac (Ac–N–Ac 102°).", "No moments survive from a start with parallel spins.", "It has no gap, as the valence and conduction bands overlap, by at least 0.21 eV.", "With spin–orbit coupling it has no gap, as the valence and conduction bands overlap by at least 0.19 eV. Without it there is none, as they overlap by at least 0.21 eV. The two overlaps come from different k-points, so a change in them needn't all be the coupling's.", "Its bands, in r²SCAN, touch or overlap only slightly, and that functional can close a real gap."]}, "run_times": {"relaxation_and_ground_state": ["The learned potential PET-MAD, first guess at the structure, which DFT may not use (9 atoms): 14 s on 4 vCPUs (AMD EPYC).", "Our DFT code, r²SCAN single point, 2 runs (9 atoms): 15 s (180 k-points, light settings) and 44 s (48 k-points, spin-polarised) on 4 vCPUs (Intel Xeon).", "Our DFT code, r²SCAN single point, 2 runs (9 atoms): 14 s (180 k-points, spin-polarised, light settings) and 19 s (480 k-points) on 16 vCPUs (Intel Xeon).", "Our DFT code, r²SCAN relaxation (9 atoms, 200 k-points, 8 steps): 55 s on 16 vCPUs (Intel Xeon).", "Our DFT code, r²SCAN single point with band energies, 2 runs (9 atoms, 216 k-points): 28 s (bands at 315 k-points) and 41 s (bands at 1,030 k-points) on 16 vCPUs (Intel Xeon).", "Our DFT code, r²SCAN single point with band energies (9 atoms, 216 k-points, bands at 15 k-points): 24 s on 4 vCPUs (Intel Xeon).", "Our DFT code, r²SCAN single point with density of states (9 atoms, 108 k-points, 864-point k-mesh for the density of states): 11 s on 16 vCPUs (Intel Xeon).", "Our DFT code, r²SCAN+SOC single point with density of states (9 atoms, 108 k-points, 864-point k-mesh for the density of states): 3.0 min on 16 vCPUs (Intel Xeon).", "Our DFT code, r²SCAN+SOC single point with band energies (9 atoms, 108 k-points, bands at 13 k-points): 45 s on 16 vCPUs (Intel Xeon).", "Together these used 1.8 vCPU-hours."]}}